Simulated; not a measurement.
{"property": "core-level binding energies and their shifts (XPS)", "surface": "bare RuAl(110)", "species": "HCOOH (formic acid), adsorbed whole. Its C is bonded to 1 Ru of the surface; 1 of its O is bonded to 1 Al and 1 Ru of the surface; 1 of its O is bonded to 1 Ru of the surface.", "structure_from": "r²SCAN+rVV10 in our DFT code relaxed it, after a search with a learned potential. It's the lowest structure found in which the adsorbate stays whole, but the search also met a lower product of a reaction. In that functional it lies at -1.05 eV from the clean slab and the free adsorbate.", "series": ["Core levels after adsorption of the carboxylic acids, RCOOH, on bare RuAl(110), changing the group R", "Core levels after adsorption of HCOOH on bare silicides and aluminides, changing the compound"], "slab": "The slab was cut from the bulk crystal, with 4 atomic layers. The lowest 2 are held at the bulk's places. Here its cell has 32 Ru, 32 Al, 2 O, C and 2 H in all, on 1.00 nm², which makes 1.00 of the added species per nm².", "definition": "A binding energy is the energy that takes one electron out of that atom's core shell, with the other electrons relaxed and the nuclei held, as in the main line of an X-ray photoelectron spectrum (XPS). It counts from the Fermi level. For a shift from a gas, the clean face's work function is added. A shift is this line less the other, so that a positive one is a higher binding energy. Its initial-state part is the change in the depth of the shell's Kohn–Sham level without a hole, and its final-state part is the rest, which is negative where the hole is better screened. Satellites, multiplets and vibrations are left out.", "method": "Plane-wave PAW DFT in VASP 6.6.1, in r²SCAN, RPBE and PBEsol, all on that one structure, with a cutoff of 450 eV, real-space projectors, Gaussian smearing of 0.15 eV, a Γ-centred 3×3 mesh, and the Coulomb kernel cut off across the vacuum. The PAW files are Ru, Al_GW, O, C and H. Each energy is the difference of two self-consistent total energies, with and without the hole (ΔSCF). The hole is spherical and has no spin, and the rest of the core is frozen. The runs have no spin. The electron goes to the Fermi level. Our own classical correction, for a charge and its mirror image with the calculated dipole, takes out the repulsion of the hole's periodic images. Charges are Bader's, from critic2, and count the hole's own. They're only a rough guide to a shift, since a hole makes its atom's basin swell, and the border between two atoms of one element moves easily. So a species' gain of Bader electrons overstates what the hole draws from the slab, most of all where its atom is bonded to the surface. A bond here is a distance within about 0.4 Å of the sum of two covalent radii.", "scale": "The calculation gives only differences, so each functional is made to match one measured line of each element, which no shift depends on: O 1s at 539.9 eV in H2O gas (as given by Ozaki et al., 2016); C 1s at 290.84 eV in CH4 gas (as given by Wang and Chong, 2025); Ru 3d5/2 at 280 eV from the Fermi level in ruthenium (as given by the X-Ray Data Booklet); Al 2p3/2 at 72.7 eV from the Fermi level in aluminium (as given by Preobrajenski et al., 2021).", "known_errors": "Our lab check was on faces of metals, clean and with atoms or small molecules. r²SCAN missed 19 measured shifts of the substrate's own top atoms by 0.07 eV on average, or 20% of their mean size (RPBE by 0.06 eV and PBEsol by 0.06 eV), and by 0.1 at most, and had the right sign in 15 of the 15 of 0.2 eV or more. It missed 34 binding energies by 0.20 eV on average, or 0.05% (RPBE by 0.26 eV and PBEsol by 0.27 eV), and by 0.7 at most. In a change of those from one species or surface to another it missed by 0.29 eV, or 23% of the changes' mean size. That met our own marks. It had no case like this one, with such a species on this sort of substrate, so these values' errors may be larger. The scale of Ru and Al is set in a metallic crystal, and carries over to other materials less well. On such scales r²SCAN's binding energies of gases were off from measurements by -0.1 to +0.1 eV for Sn, -1.2 to -0.3 eV for Ti, -1.1 to -0.3 eV for Cr, +0.3 to +0.4 eV for Fe and +0.2 to +0.9 eV for Co (at most 0.3%), and no other element was tested. A distance between such a line and another element's has that error too, and shifts between like compounds should be surer. On the molecules by which we chose the PAW files, r²SCAN's shifts differed on average from those of all-electron PySCF, whose whole core relaxes, by 0.03 eV for O (2%; 8 molecules; 0.05 eV in the final-state part alone), 0.05 eV for C (1%; 10 molecules; 0.03 eV in the final-state part alone), 0.34 eV for Ru (5%; 3 molecules; 0.07 eV in the final-state part alone) and 0.15 eV for Al (6%; 6 molecules; 0.09 eV in the final-state part alone). In tests on Al, Cu or Ru, a line moved by 0.02 eV on average and 0.07 at most with the holes twice as far apart, at the same coverage (6 holes, in PBEsol); by 0.01 eV on average and 0.02 at most with a finer k-mesh (6 holes, in PBEsol); by 0.04 eV on average and 0.14 at most with a cutoff of 600 eV and exact projectors (6 holes, in r²SCAN). At the top of a tall species the holes' distance moved one by 0.11 eV. No thicker slab of a metal was tested. No shift of a surface species from a free molecule was checked against measurements, and such a one also has the error of the face's vacuum level. The lines are for this coverage, and include the field of the species in the other cells. In three PBEsol tests outside metals, a quarter of the coverage moved a line by 0.14 to 0.37 eV, or 14 to 27% of the species' change to the vacuum level. A line also depends on its structure: bonds 0.02 Å shorter moved one molecule's Hf 4f by 0.22 eV.", "substrate": {"about": "Its own lines are of a hole in a supercell of 128 atoms of the bulk crystal, at the slab's calculated lattice. The scales' crystals have lattices of their own, so even a pure metal's line can differ a little from the one that sets its scale.", "binding_energy_eV": {"Ru 3d5/2": {"r²SCAN": 278.67, "RPBE": 278.71, "PBEsol": 278.68}, "Al 2p3/2": {"r²SCAN": 71.62, "RPBE": 71.71, "PBEsol": 71.67}}, "clean_face's_work_function_eV": {"r²SCAN": 4.75, "RPBE": 4.58, "PBEsol": 4.8}, "work_function_with_the_species_in_r²SCAN_eV": 4.17}, "lines": [{"line": "O 1s", "atom": "O1", "which_is": "O in HCOOH, bonded to C, and to Al and Ru of the surface", "atoms_like_it_with_itself": 1, "bond_lengths_ang": {"C": [1.35], "surface Al": [1.93], "surface Ru": [2.23]}, "height_over_the_clean_face's_outermost_heavy_atom_ang": 1.6, "binding_energy_eV": {"r²SCAN": 531.37, "RPBE": 531.39, "PBEsol": 531.56}, "shifts": [{"from": "free HCOOH's O bonded to C", "eV": {"RPBE": -2.83, "PBEsol": -2.6}, "initial-state_part_in_r²SCAN_eV": 1.53, "final-state_part_in_r²SCAN_eV": -4.29}], "in_r²SCAN": {"bader_charge_without_and_with_the_hole_e": [-1.29, -0.82], "species'_gain_of_bader_electrons_with_the_hole": 0.61, "correction_for_the_hole's_images_already_included_eV": 0.0}}, {"line": "C 1s", "atom": "C2", "which_is": "C in HCOOH, bonded to H and 2 O, and to Ru of the surface", "atoms_like_it_with_itself": 1, "bond_lengths_ang": {"H": [1.09], "O": [1.35, 1.43], "surface Ru": [2.05]}, "height_over_the_clean_face's_outermost_heavy_atom_ang": 2.0, "binding_energy_eV": {"r²SCAN": 286.59, "RPBE": 286.56, "PBEsol": 286.69}, "shifts": [{"from": "free HCOOH's C bonded to H and 2 O", "eV": {"r²SCAN": -4.39, "RPBE": -4.29, "PBEsol": -4.1}, "initial-state_part_in_r²SCAN_eV": 0.11, "final-state_part_in_r²SCAN_eV": -4.5}], "in_r²SCAN": {"bader_charge_without_and_with_the_hole_e": [0.92, 0.0], "species'_gain_of_bader_electrons_with_the_hole": 0.81, "correction_for_the_hole's_images_already_included_eV": -0.01}}, {"line": "O 1s", "atom": "O3", "which_is": "O in HCOOH, bonded to H and C, and to Ru of the surface", "atoms_like_it_with_itself": 1, "bond_lengths_ang": {"H": [0.97], "C": [1.43], "surface Ru": [2.23]}, "height_over_the_clean_face's_outermost_heavy_atom_ang": 2.1, "binding_energy_eV": {"r²SCAN": 533.32, "RPBE": 533.29, "PBEsol": 533.4}, "shifts": [{"from": "free HCOOH's O bonded to H and C", "eV": {"r²SCAN": -2.69, "RPBE": -2.78, "PBEsol": -2.57}, "initial-state_part_in_r²SCAN_eV": 0.69, "final-state_part_in_r²SCAN_eV": -3.38}], "in_r²SCAN": {"bader_charge_without_and_with_the_hole_e": [-1.15, -0.81], "species'_gain_of_bader_electrons_with_the_hole": 0.58, "correction_for_the_hole's_images_already_included_eV": -0.02}}, {"line": "Ru 3d5/2", "atom": "Ru4", "which_is": "surface Ru bonded to 6 Al and 4 Ru, and to C and O of the species", "atoms_like_it_with_itself": 1, "bond_lengths_ang": {"Al": [2.54, 2.55, 2.59, 2.68, 2.72, 2.74], "Ru": [2.9, 2.98, 3.04, 3.04], "species C": [2.05], "species O": [2.23]}, "height_over_the_clean_face's_outermost_heavy_atom_ang": 0.1, "binding_energy_eV": {"r²SCAN": 279.17, "RPBE": 279.18, "PBEsol": 279.16}, "shifts": [{"from": "the substrate's own line", "eV": {"r²SCAN": 0.51, "RPBE": 0.47, "PBEsol": 0.47}, "initial-state_part_in_r²SCAN_eV": 0.49, "final-state_part_in_r²SCAN_eV": 0.02}], "in_r²SCAN": {"bader_charge_without_and_with_the_hole_e": [-1.19, -1.17], "correction_for_the_hole's_images_already_included_eV": 0.0}}, {"line": "Al 2p3/2", "atom": "Al5", "which_is": "surface Al bonded to 6 Ru and 2 Al, and to O of the species", "atoms_like_it_with_itself": 1, "bond_lengths_ang": {"Ru": [2.52, 2.58, 2.58, 2.61, 2.68, 2.68], "Al": [2.95, 2.97], "species O": [1.93]}, "height_over_the_clean_face's_outermost_heavy_atom_ang": 0.1, "binding_energy_eV": {"r²SCAN": 72.29, "RPBE": 72.35, "PBEsol": 72.32}, "shifts": [{"from": "the substrate's own line", "eV": {"r²SCAN": 0.67, "RPBE": 0.65, "PBEsol": 0.65}, "initial-state_part_in_r²SCAN_eV": 0.74, "final-state_part_in_r²SCAN_eV": -0.07}], "in_r²SCAN": {"bader_charge_without_and_with_the_hole_e": [1.93, 0.73], "correction_for_the_hole's_images_already_included_eV": 0.0}}, {"line": "Ru 3d5/2", "atom": "Ru6", "which_is": "surface Ru bonded to 6 Al and 4 Ru, and to O of the species", "atoms_like_it_with_itself": 1, "bond_lengths_ang": {"Al": [2.52, 2.58, 2.58, 2.6, 2.62, 2.68], "Ru": [2.9, 2.98, 2.98, 3.01], "species O": [2.23]}, "height_over_the_clean_face's_outermost_heavy_atom_ang": 0.0, "binding_energy_eV": {"r²SCAN": 278.66, "RPBE": 278.69, "PBEsol": 278.69}, "shifts": [{"from": "the substrate's own line", "eV": {"r²SCAN": -0.01, "RPBE": -0.02, "PBEsol": 0.01}, "initial-state_part_in_r²SCAN_eV": 0.12, "final-state_part_in_r²SCAN_eV": -0.13}], "in_r²SCAN": {"bader_charge_without_and_with_the_hole_e": [-1.53, -1.4], "correction_for_the_hole's_images_already_included_eV": 0.0}}], "agreement_of_the_functionals": {"shifts_whose_sign_they_agree_on": 5, "shifts_whose_sign_they_disagree_on": 0, "other_shifts_within_0.1_eV_of_zero_in_one_or_more": 1, "their_mean_span": "0.13 eV, or 7% of the shifts' mean size"}, "clean_face's_top_atoms'_binding_energies_in_r²SCAN_eV": ["Ru bonded to 6 Al and 4 Ru, 0.0 Å deep: 278.53", "Al bonded to 6 Ru and 4 Al, 0.0 Å deep: 71.71", "Al bonded to 8 Ru and 6 Al, 2.1 Å deep: 71.68", "Ru bonded to 8 Al and 6 Ru, 2.1 Å deep: 278.81"], "structure": {"about": "In Å, with z along the outward normal. The atoms with lines are numbered, and the rest of the species and the slab's nearest atoms follow.", "cell_ang": [[11.907, 0.0, 0.0], [-5.954, 8.42, 0.0], [0.0, 0.0, 20.0]], "atoms": ["O1 0.00 0.00 0.00", "C2 -0.26 1.28 0.36", "O3 -1.66 1.55 0.53", "Ru4 0.53 1.54 -1.51", "Al5 -0.89 -0.73 -1.55", "Ru6 -2.37 1.50 -1.59", "H -2.05 0.88 1.11", "H 0.31 1.63 1.23", "Ru -2.40 -2.75 -1.62", "Al -3.84 3.54 -1.63", "Al -0.88 3.65 -1.67", "Al 2.09 3.56 -1.63", "Ru 0.60 -0.62 -3.66", "Al -0.88 1.48 -3.69", "Ru 0.64 -2.82 -1.65", "Al -3.85 -0.61 -1.62", "Al -3.87 1.48 -3.71", "Ru -2.36 -0.61 -3.70", "Al 2.13 -0.65 -1.66", "Al 2.12 1.48 -3.74", "Al -0.89 -2.73 -3.72", "Ru -2.37 3.57 -3.72", "Ru 0.62 3.57 -3.70", "Ru -5.37 1.47 -1.62", "Ru 3.57 1.45 -1.63"]}, "run_times": ["the ground state of a slab in VASP, in PBEsol and then RPBE and then r²SCAN (69 atoms): 1,327 s on 16 vCPUs (AMD EPYC).", "a core hole of a slab in VASP, in PBEsol and then RPBE and then r²SCAN, 6 runs (69 atoms): 591 to 1,184 s each on 16 vCPUs (AMD EPYC, Intel Xeon)."]}